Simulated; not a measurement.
{"formula": "KNi2S2", "space_group": "I4/mmm", "property": "plasma frequency and Fermi velocity", "method": {"name": "r²SCAN", "program": "The DFT code and BoltzTraP2 26.3.1", "known_error": "In our tests on 28 metals, its plasma frequencies missed the measured ones by 13% in the median and were mostly too high, most of all in the magnets Fe and FeSn, at 1.7 and 2.6 times the measured."}, "notes": ["BoltzTraP2 interpolated the bands from 212 irreducible k-points. The sums over the Fermi surface are at 300 K, without spin–orbit coupling. The plasma frequency is Drude's, unscreened. All electrons are taken to have one mean free path λ, which isn't calculated. Correlations that make electrons heavier are left out.", "These are the figures of the magnetic order that is given, and can change much with that order.", "The remaining notes are on the crystal's structure and ground state.", "r²SCAN can give a metal moments that are too large, or that the real one lacks, and can choose the wrong order."], "caution": "The crystal's structure or ground state is in some doubt; see the notes after the results.", "structure": {"cell": {"a": 3.708, "c": 13.137}, "sites": [["K", "2a", 0, 0, 0], ["Ni", "4d", 0, 0.5, 0.25], ["S", "4e", 0, 0, 0.3513]], "relaxed_in": "r²SCAN", "starting_structure": "a measured one from the Crystallography Open Database"}, "values": {"plasma_frequency_eV": 2.27, "rms_fermi_velocity_1e5_m_per_s": 2.42, "resistivity_times_mean_free_path_1e-16_ohm_m2": 25.0, "lowest_plasma_frequency_eV": 1.71, "highest_plasma_frequency_eV": 2.5, "resistivity_times_mean_free_path_along_best_axis_1e-16_ohm_m2": 20.7, "resistivity_times_mean_free_path_along_worst_axis_1e-16_ohm_m2": 42.5, "spin_polarisation_of_current_percent": -63}, "ground_state": {"method": "r²SCAN", "program": "dft", "energy_above_hull_meV_per_atom": 41, "magnetic_order": "ferromagnetic", "kind_of_order_is_decided_in_this_method": false}, "notes_on_the_results": {"notes": ["The plasma frequency is 2.50 eV in the ab plane and 1.71 along c, with a root mean square of 2.27.", "The resistivity times λ is 20.7 × 10⁻¹⁶ Ω m² in the ab plane and 42.5 along c, with a harmonic mean of 25.0.", "The mean plasma frequency is 0.97 eV for the majority spin and 2.05 eV for the minority spin, which add in squares. In these sums the two spins have 0.19 and 0.42 states per eV and atom, with root-mean-square velocities of 1.87 and 2.63 × 10⁵ m/s. With one relaxation time, the current's spin polarisation is 63%, in favour of the minority spin.", "The remaining notes are on the crystal's structure and ground state.", "The magnetic order is undecided, since the lowest states are too close to rank with confidence."]}, "run_times": {"this_property": ["r²SCAN single point with band energies (5 atoms, 1,024 k-points, bands at 87 k-points, spin-polarised): 24 s on 4 vCPUs (AMD EPYC).", "r²SCAN single point with band energies, 2 runs (5 atoms, 1,024 k-points, spin-polarised): 9 s (bands at 212 k-points) and 13 s (bands at 320 k-points) on 16 vCPUs (AMD EPYC).", "BoltzTraP2, band interpolation and Boltzmann transport, 2 runs (5 atoms, 7 bands): 3 s (87 irreducible k-points) and 4 s (212 irreducible k-points) on 4 vCPUs (Intel Xeon).", "Together these used 7.9 vCPU-minutes."]}}